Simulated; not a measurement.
{"formula": "Nb7S8", "space_group": "P3m1", "property": "plasma frequency and Fermi velocity", "method": {"name": "r²SCAN", "program": "The DFT code and BoltzTraP2 26.3.1", "known_error": "In our tests on 28 metals, its plasma frequencies missed the measured ones by 13% in the median and were mostly too high, most of all in the magnets Fe and FeSn, at 1.7 and 2.6 times the measured."}, "notes": ["BoltzTraP2 interpolated the bands from 284 irreducible k-points. The sums over the Fermi surface are at 300 K, without spin–orbit coupling. The plasma frequency is Drude's, unscreened. All electrons are taken to have one mean free path λ, which isn't calculated. Correlations that make electrons heavier are left out."], "caution": "The crystal's structure or ground state is in some doubt; see the notes after the results.", "values": {"plasma_frequency_eV": 1.65, "rms_fermi_velocity_1e5_m_per_s": 1.71, "resistivity_times_mean_free_path_1e-16_ohm_m2": 34.2, "lowest_plasma_frequency_eV": 1.47, "highest_plasma_frequency_eV": 1.73, "resistivity_times_mean_free_path_along_best_axis_1e-16_ohm_m2": 30.6, "resistivity_times_mean_free_path_along_worst_axis_1e-16_ohm_m2": 45.0}, "structure": {"cell": {"a": 6.782, "c": 6.372}, "sites": [["Nb", "1a", 0, 0, 0], ["Nb", "3d", 0.473, 0.527, 0.4922], ["Nb", "3d", 0.526, 0.474, 0.9913], ["S", "1b", "1/3", "2/3", 0.2005], ["S", "1c", "2/3", "1/3", 0.6973], ["S", "3d", 0.1636, 0.8364, 0.7522], ["S", "3d", 0.8376, 0.1624, 0.259]], "relaxed_in": "r²SCAN", "starting_structure": "a calculated one from the Materials Project"}, "ground_state": {"method": "r²SCAN", "program": "dft", "energy_above_hull_meV_per_atom": 54, "magnetic_order": "none", "kind_of_order_is_decided_in_this_method": false}, "notes_on_the_results": {"notes": ["The plasma frequency is 1.73 eV in the ab plane and 1.47 along c, with a root mean square of 1.65. On their own k-mesh, these sums have 0.60 states per eV and atom at the Fermi level.", "The resistivity times λ is 30.6 × 10⁻¹⁶ Ω m² in the ab plane and 45.0 along c, with a harmonic mean of 34.2.", "The remaining notes are on the crystal's structure and ground state.", "The magnetic order is undecided, since the lowest states are too close to rank with confidence."]}, "run_times": {"this_property": ["r²SCAN single point with band energies, 5 runs (15 atoms, 180 k-points): from 19 s (bands at 51 k-points) to 40 s (bands at 320 k-points) on 16 vCPUs, summing to 2.4 min.", "BoltzTraP2, band interpolation and Boltzmann transport, 3 runs (15 atoms, 6 bands): from 3 s (51 irreducible k-points) to 4 s (284 irreducible k-points) on 4 vCPUs (AMD EPYC), summing to 10 s.", "Together these used 39 vCPU-minutes."]}}